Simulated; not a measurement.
{"formula": "TaMo6", "space_group": "R-3", "property": "orbital make-up of the electronic states", "method": {"name": "r²SCAN, with Löwdin's projections of the states", "program": "our DFT code", "known_error": "In our tests on 61 crystals, our DFT code and VASP agreed within 0.05 eV on a centre and 1 point on a share nine times in ten, but another choice of orbitals often changes a share by 10 to 60% of itself, and typically moves a centre by 0.1 eV, or by 0.3 for an early metal's d and 0.7 for a metal's p."}, "notes": ["Our DFT code projects the states on free atoms' orbitals, made orthogonal by Löwdin's method, and our own script averages over energy, so counts and shares are approximate.", "A shell's centre is the mean energy of the middle 80% of its filled states, over all its element's atoms, and its marks are the means around their 10% and 90% points. Its count includes its share of the bonds, so a formally empty shell has one too.", "Energies are from the Fermi level, and states are counted down to −17 eV. A shell may have gaps between its marks, so its centre is a mean and needn't be a level. Weight in a distant band can pull a mark far out, and the centre too.", "Densities of states are of both spins, and are converged to about 5%, except beside narrow peaks and in dips. Those at the Fermi level are averaged over about 0.1 eV, so beside a steep edge they take in its tail.", "The rest of the states lies in shells that aren't named, such as most elements' outer s, or in no orbital, as between the atoms. Most metals' empty p shells aren't projected on, so their neighbours' counts and shares take in part of that weight.", "These states are calculated without spin–orbit coupling, which would split Ta 5d."], "caution": "The crystal's structure or ground state is in some doubt; see the notes after the results.", "values": {"filled_shells": {"Ta 5d": {"electrons_per_atom": 3.9, "centre_eV": -2.51, "lower_mark_eV": -4.5, "upper_mark_eV": -0.9}, "Mo 4d": {"electrons_per_atom": 5.2, "centre_eV": -2.78, "lower_mark_eV": -4.6, "upper_mark_eV": -1.0}}, "states_at_the_fermi_level_per_eV_per_atom": 0.49, "mean_states_per_eV_per_atom_in_ranges_from_the_fermi_level": {"−1.5 to 0 eV": 0.78, "−0.3 to 0 eV": 0.47, "0 to 0.3 eV": 0.51, "0 to 1.5 eV": 0.81}, "shares_at_the_fermi_level_percent": {"Mo 4d": 76, "Ta 5d": 8, "the rest": 15}, "states_at_the_fermi_level_per_eV_per_atom_of_its_element": {"Ta 5d": 0.29, "Mo 4d": 0.44}}, "structure": {"cell": {"a": 11.837, "c": 2.757}, "sites": [["Ta", "3a", 0, 0, 0], ["Mo", "18f", 0.0478, 0.2396, 0.665]], "relaxed_in": "r²SCAN", "starting_structure": "a calculated one from the Alexandria database"}, "ground_state": {"method": "r²SCAN", "program": "our DFT code", "energy_above_hull_meV_per_atom": 22, "magnetic_order": "none"}, "notes_on_the_results": {"notes": ["Within 1.5 eV of the Fermi level the density of states, per eV and atom and averaged over about 0.1 eV, is highest (1.64) at the lower end of that range. Within 1.5 eV of the Fermi level it is lowest (0.47) at −0.15 eV.", "The remaining notes are on the crystal's structure and ground state.", "Another structure of this formula, one from Alexandria in space group I4/mmm, lies 21 meV per atom below the crystal."]}, "run_times": {"this_property": ["Our DFT code, r²SCAN single point with density of states (7 atoms, 13×13×13 k-mesh, 25×25×25 k-mesh for the density of states): 2.6 min on 16 vCPUs (Intel Xeon)."]}}